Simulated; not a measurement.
{"formula": "Li2P2S6", "space_group": "C2/m", "property": "Bader charges", "method": {"name": "r²SCAN, with Bader's analysis of the density", "program": "our DFT code", "known_error": "In our tests on over 100 crystals, our DFT code's and VASP's mean charges of an element differed by 0.01 e in the median, and by about 0.3 e at most, in perchlorates, where our DFT code's match a calculation with all the electrons."}, "notes": ["Sites are numbered by element in the order of the structure's list, and are given only where an element's atoms differ by 0.05 e or more.", "A Bader charge is not an oxidation state: in a salt it's usually smaller, and in an alloy it also counts how the atoms share the space.", "Our own script averages the atoms' charges, and gives any maximum of the density on a bond between two like atoms of a non-metal or metalloid to those atoms.", "The remaining notes are on the crystal's structure and ground state.", "The gap in r²SCAN is typically 20 to 30% too narrow, by our tests."], "values": {"mean_charges_e": {"Li": 0.91, "P": 1.64, "S": -0.85}, "charges_of_unlike_sites_e": {"S1": -0.59, "S2": -0.94, "S3": -1.01}, "mean_basin_volumes_Å3": {"Li": 4.1, "P": 10.2, "S": 30.6}}, "structure": {"cell": {"a": 11.231, "b": 7.065, "c": 6.61, "beta": 125.88}, "sites": [["Li", "4g", 0, 0.2423, 0], ["P", "4i", 0.1519, 0, 0.5769], ["S", "4h", 0, 0.2205, 0.5], ["S", "4i", 0.1943, 0, 0.3226], ["S", "4i", 0.3199, 0, 0.9344]], "relaxed_in": "r²SCAN", "starting_structure": "a measured one from the Crystallography Open Database"}, "ground_state": {"method": "r²SCAN", "program": "our DFT code", "energy_above_hull_meV_per_atom": 16, "magnetic_order": "none"}, "run_times": {"this_property": ["Our DFT code, r²SCAN single point with Bader charges (10 atoms, 192 k-points): 16 s on 4 vCPUs (AMD EPYC)."]}}